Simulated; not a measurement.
{"formula": "KTl5Cl6", "space_group": "C2/m", "property": "band gap under pressure", "method": {"name": "r²SCAN+rVV10, from cells of slightly less and more volume with the shape and atoms relaxed, at 0 K", "program": "dft", "known_error": "In our tests of r²SCAN on nine mostly stiff crystals without moments, the gap's dE/d ln V was on average 1.0 eV from the measured one and its dE/dP 7 meV per GPa, though a soft crystal's error per GPa can be many times that."}, "notes": ["The slopes leave out spin–orbit coupling, which can change them.", "The remaining notes are on the crystal's structure and ground state.", "Without spin–orbit coupling, the gap in r²SCAN+rVV10 of a halide of Tl or Pb is typically about 10% too narrow.", "With spin–orbit coupling a gap in r²SCAN+rVV10 is usually too narrow, so it needn't be nearer the real one than the gap without."], "caution": "Some of these results are doubtful; see the notes after them.", "structure": {"cell": {"a": 7.782, "b": 13.42, "c": 7.758, "beta": 109.35}, "sites": [["K", "2a", 0, 0, 0], ["Tl", "2d", 0, 0.5, 0.5], ["Tl", "4g", 0, 0.3345, 0], ["Tl", "4h", 0, 0.1694, 0.5], ["Cl", "4i", 0.2399, 0, 0.7477], ["Cl", "8j", 0.2428, 0.1628, 0.2428]], "relaxed_in": "r²SCAN+rVV10", "starting_structure": "a calculated one from the Alexandria database"}, "values": {"gap_slope_with_pressure_meV_per_GPa": -135, "gap_slope_with_log_volume_eV": 3.23, "least_direct_gap_slope_with_log_volume_eV": 3.12, "hydrostatic_bulk_modulus_GPa": 23.8}, "ground_state": {"method": "r²SCAN+rVV10", "program": "dft", "energy_above_hull_meV_per_atom": 32, "band_gap_eV": 2.97, "band_gap_with_spin_orbit_eV": 2.74, "magnetic_order": "none"}, "notes_on_the_results": {"notes": ["With 2% less and more volume (steps of 0.02 in ln V), and the shape and atoms relaxed, the pressure changes by +0.50 and −0.45 GPa, which is a bulk modulus of 23.8 GPa. Each 1% of volume changes a by 0.29%, b by 0.38% and c by 0.34%, and the angles too.", "The r²SCAN+rVV10 gap changes by −66 meV when squeezed and by +63 meV when stretched, so dE/d ln V is 3.23 eV and dE/dP is −135.3 meV per GPa.", "The least direct gap changes by −64 meV when squeezed and by +61 meV when stretched, so its dE/d ln V is 3.12 eV and its dE/dP is −130.9 meV per GPa.", "Its elastic constants didn't settle whether the structure is mechanically stable, and these results are for it with its symmetry kept."]}, "run_times": {"this_property": ["r²SCAN+rVV10 relaxation in a fixed cell, 7 runs (12 atoms, 96 k-points): from 5 s (1 step) to 53 s (3 steps) on 16 vCPUs, summing to 2.6 min.", "r²SCAN+rVV10 single point with band energies, 3 runs (12 atoms, 3×3×3 k-mesh): from 6 s (bands at 43 k-points) to 13 s (bands at 48 k-points) on 16 vCPUs (Intel Xeon), summing to 27 s.", "Together these used 49 vCPU-minutes."]}}